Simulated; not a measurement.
{"formula": "KLiCeSe3", "space_group": "P2_1/m", "property": "relaxed structure and formation energy", "method": {"name": "r²SCAN+rVV10", "program": "dft", "known_error": "On compounds with a large volume per atom in our tests, it missed measured formation enthalpies by 0.06 eV per atom and volumes by 1.7% on average. Its competing phases and elements may have used any of our builds. Put on one zero, their energies agreed within 0.13 meV per atom in nine of ten, but about one magnetic run in fifty ended in another state."}, "notes": ["A learned potential took the relaxation's first steps, and DFT finished it. No distortion of lower symmetry was looked for, except any that an order of spins or orbitals brings, so the crystal may be unstable against one.", "The hull is built from a list of measured and predicted phases of these elements, in the same method. Most of those were relaxed by a learned potential and then loosely by DFT, which in a few left the potential's cell as it was.", "A label such as Se1 counts that element's sites, in the structure's order.", "The formation energy is relative to bcc K, bcc Li, fcc Ce and trigonal Se.", "Our list of phases has no other structure of this formula, so none was compared.", "r²SCAN leaves the 4f electron of trivalent Ce at the Fermi level, which can make an insulator a metal. A partly filled 4f shell has several states in r²SCAN, and a calculation can end in one that is up to 0.1 eV per atom above the lowest."], "caution": "Some of these results are doubtful; see the notes after them.", "structure": {"cell": {"a": 8.87, "b": 4.274, "c": 9.301, "beta": 104.44}, "sites": [["K", "2e", 0.2014, 0.25, 0.2497], ["Li", "2e", 0.0807, 0.25, 0.5913], ["Ce", "2e", 0.68, 0.25, 0.159], ["Se", "2e", 0.1184, 0.25, 0.8707], ["Se", "2e", 0.5412, 0.25, 0.8402], ["Se", "2e", 0.7912, 0.25, 0.4642]], "relaxed_in": "r²SCAN+rVV10", "before_relaxation": {"source": "a calculated one from the Alexandria database", "space_group": "P2_1/m", "cell": {"a": 9.1, "b": 4.318, "c": 9.459, "beta": 105.39}, "sites": [["K", "2e", 0.2017, 0.25, 0.2496], ["Li", "2e", 0.0817, 0.25, 0.5923], ["Ce", "2e", 0.6787, 0.25, 0.1588], ["Se", "2e", 0.1249, 0.25, 0.8702], ["Se", "2e", 0.5375, 0.25, 0.8418], ["Se", "2e", 0.7946, 0.25, 0.4626]]}}, "values": {"formation_energy_eV_per_atom": -1.669, "energy_above_hull_meV_per_atom": 47, "cohesive_energy_eV_per_atom": 4.17, "band_gap_eV": 1.04, "gap_is_direct": true, "least_direct_gap_eV": 1.04, "density_g_per_cm3": 4.12, "volume_Å3_per_atom": 28.45, "magnetic_order": "none", "dimensions_of_bonding": 3, "is_polar": false, "nearest_neighbours_Å": {"Li–Se": 2.53, "Ce–Se": 2.76, "K–Se": 3.38}, "neighbours": {"K": "7 Se at 3.38 to 3.50 Å", "Li": "4 Se (2 at 2.53, 1 at 2.54 and 1 at 2.55 Å) [LiSe₄ tetrahedron, angles 105 to 115°]", "Ce": "6 Se at 2.76 to 2.91 Å [CeSe₆ octahedron, angles 84 to 97°]", "Se1": "1 Li at 2.54 Å, 2 Ce at 2.84 Å and 3 K (1 at 3.42 and 2 at 3.50 Å)", "Se2": "3 Ce (2 at 2.90 and 1 at 2.91 Å) and 2 K at 3.38 Å", "Se3": "3 Li (2 at 2.53 and 1 at 2.55 Å), 1 Ce at 2.76 Å and 2 K at 3.40 Å"}, "shortest_distances_of_other_pairs_Å": {"Li–Li": 2.88, "Li–Ce": 3.46, "K–Li": 3.6}, "lowest_mixture_of_other_formulas": [{"formula": "KCeSe2", "space_group": "R-3m", "share_of_atoms": 0.333, "formation_energy_eV_per_atom": -2.028, "structure_is_by_analogy": true}, {"formula": "KCe2Se6", "space_group": "Immm", "share_of_atoms": 0.25, "formation_energy_eV_per_atom": -1.58, "structure_is_by_analogy": true}, {"formula": "K2Li2CeSe4", "space_group": "C2/m", "share_of_atoms": 0.25, "formation_energy_eV_per_atom": -1.633, "structure_is_from": "Alexandria"}, {"formula": "Li2Se", "space_group": "Fm-3m", "share_of_atoms": 0.167, "formation_energy_eV_per_atom": -1.42, "structure_is_from": "the Materials Project"}], "energy_above_that_mixture_meV_per_atom": 47}, "notes_on_the_results": {"notes": ["Through its 4 Se, Li shares edges with 2 Li and 2 Ce, and corners with 2 Li (Li–Se–Li 115°) and 1 Ce. Through its 6 Se, Ce shares edges with 2 Li and 4 Ce, and a corner with 1 Li. That count leaves out K.", "No moments survive from a start with parallel spins.", "The band gap is direct, at a point near k = (0.41, 0.06, 0.23). The conduction bands are as low at Γ, to within 0.01 eV. Here k is in the reciprocal axes of the conventional cell.", "At its size, the gap in r²SCAN+rVV10 is typically 20 to 40% too narrow, by our tests, and can be under half the real one.", "Its Ce comes out tetravalent, with no moment, which is doubtful in a compound without N, O, F or Cl: in our tests Ce was trivalent in all 30 such compounds that had a gap and a measured structure, though most of their formulas ask for that. So the real crystal, if it exists, may have moments on Ce, and then a narrower gap or none, whatever the method's usual error."]}, "run_times": {"relaxation_and_ground_state": ["The learned potential PET-MAD, first guess at the structure, which DFT may not use (12 atoms): 12 s on 4 vCPUs (AMD EPYC).", "r²SCAN+rVV10 single point (12 atoms, 30 k-points, spin-polarised): 19 s on 4 vCPUs (Intel Xeon).", "r²SCAN+rVV10 single point (12 atoms, 120 k-points): 15 s on 16 vCPUs (Intel Xeon).", "r²SCAN+rVV10 relaxation (12 atoms, 48 k-points, 5 steps): 11 s on 16 vCPUs (Intel Xeon).", "r²SCAN+rVV10 single point with band energies, 3 runs (12 atoms, 30 k-points): from 6 s (bands at 30 k-points) to 13 s (bands at 85 k-points) on 16 vCPUs (AMD EPYC), summing to 27 s.", "Together these used 16 vCPU-minutes."]}}